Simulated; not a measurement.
{"formula": "Rb3Cd2MnCl9", "space_group": "P-3m1", "property": "magnetic ordering temperature, exchange couplings and magnons", "method": {"name": "r²SCAN+U+rVV10 (U = 1.7 eV on Mn) fit to collinear orders' energies, with a classical Monte Carlo", "program": "The DFT code and UppASD 6.0.2", "known_error": "On oxides and fluorides with a U it was mostly too low, and came within a quarter of the measured ordering temperature for 7 of 9 in our first test but only 1 of 11 in a second, where it gave 0.1 to 2 times the measured one, and it was far too high for a ferromagnetic iodide."}, "notes": ["These values belong to the calculated collinear order, which may well not be the real one, and another order would have others.", "The couplings are from the energies of collinear orders, with the relaxed crystal held. 6 runs were made, in cells of up to 30 atoms. The k-meshes have 16 to 36 points.", "The model leaves out anisotropy, which can hold a collinear order against a small gain.", "The Curie–Weiss temperature is much rougher than an ordering temperature, and can have the wrong sign where couplings compete.", "A coupling's neighbours are the number of such pairs that an atom of its first site has, on average.", "With the same couplings, quantum spins S would have mean-field and Curie–Weiss temperatures (S + 1)/S times as large as these classical ones.", "With a U the couplings and magnons may still be too strong. Classical spins order too low, which can hide that in the temperature.", "The remaining notes are on the crystal's structure and ground state.", "In our tests on five chlorides and bromides, the gap in r²SCAN with a U was up to 1.5 eV too narrow.", "r²SCAN+U+rVV10 can choose the wrong magnetic order, or give one to a crystal that really has none."], "caution": "Some of these results are doubtful; see the notes after them.", "structure": {"cell": {"a": 7.249, "c": 8.881}, "sites": [["Rb", "1a", 0, 0, 0], ["Rb", "2d", "1/3", "2/3", 0.3326], ["Cd", "2d", "1/3", "2/3", 0.8285], ["Mn", "1b", 0, 0, 0.5], ["Cl", "3e", 0.5, 0, 0], ["Cl", "6i", 0.1635, 0.8365, 0.6625]], "relaxed_in": "r²SCAN+U+rVV10 (U = 1.7 eV on Mn)", "starting_structure": "a calculated one from the Alexandria database"}, "values": {"neel_temperature_K": null, "mean_field_temperature_K": null, "curie_weiss_temperature_K": -27, "model_keeps_the_order": false, "magnon_bandwidth_meV": null, "mean_spins_with_what_they_induce_μB": {"Mn": 5.0}, "chief_couplings": [{"pair": "Mn–Mn", "distance_Å": 7.25, "neighbours": 6, "spins": "67% opposed", "J_meV": -1.13}, {"pair": "Mn–Mn", "distance_Å": 8.88, "neighbours": 2, "spins": "opposed", "J_meV": -0.15}]}, "ground_state": {"method": "r²SCAN+U+rVV10", "program": "dft", "energy_above_hull_meV_per_atom": 16, "magnetic_order": "antiferromagnetic"}, "notes_on_the_results": {"notes": ["They are fitted to E = −Σ J e·e over pairs of unit vectors, so a positive J favours parallel spins. There are 2 couplings, out to 8.9 Å, which take in those of longer bonds. The fit misses the energies by 0.03 meV per spin, where those energies span 4.8 meV per spin.", "All of one atom's couplings add up to: Mn +2.55 meV. In such a sum each counts as positive where it favours this order. In the model, parallel spins lie 4.8 meV per spin above this order, with the structure held.", "Cooled in UppASD, the model ends in a spiral or canted state, 0.56 meV per spin below this order. That gain is 30.6% of the cooled state's energy. In that state the Mn–Mn pairs at 7.25 Å that are parallel in this order have a mean cosine of −0.50, and the Mn–Mn pairs at 7.25 Å that are opposed in this order have a mean cosine of −0.50.", "In a classical Monte Carlo (UppASD) the cooled state orders at 6.5 K, against 14 K in mean field. Since that state isn't the collinear order that was calculated, neither of its temperatures is given as a value."]}, "run_times": {"this_property": ["r²SCAN+U+rVV10 single point, 6 runs (30 atoms, spin-polarised): from 9 s to 25 s (both of those: 36 k-points) on 16 vCPUs, summing to 94 s.", "UppASD, classical Heisenberg Monte Carlo temperature scan with the model's ground state (2 spins and 8 couplings per cell, supercells of some thousands of spins): 33 s on 16 vCPUs (AMD EPYC).", "Together these used 34 vCPU-minutes."]}}